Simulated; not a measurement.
{"formula": "Pb2ZrTiO6", "space_group": "Cm", "property": "surface energy and band edges", "of": {"face": "(1 1 0)", "terminations": ["half a plane of O, with Ti at 1.81 Å beneath it as cut", "half a plane of O, with O at 0.09 Å and 2 Pb at 0.40 Å beneath it as cut"]}, "method": {"name": "r²SCAN on a slab", "program": "dft"}, "notes": ["Those differ slightly, which adds to the error of any difference between the runs, and can by itself fail a check.", "The cut leaves half of one plane on each side, and a face that ends in a whole plane can have very different values.", "The slab's two sides differ, so its energy and stress are their means, and any pair of numbers is in the order of the terminations.", "The slab is bare and stoichiometric. A learned potential (PET-OMat) chose its cut.", "The values leave out spin–orbit coupling.", "The remaining notes are on the crystal's structure and ground state.", "In a wide-gap oxide of Ti, V, Nb, Ta, Mo or W, the gap in r²SCAN is typically 0 to 15% below the measured edge of absorption, by our tests.", "With spin–orbit coupling a gap in r²SCAN is usually too narrow, so it needn't be nearer the real one than the gap without."], "caution": "Some of these results are doubtful; see the notes after them.", "structure": {"cell": {"a": 5.962, "b": 5.804, "c": 7.983, "beta": 90.44}, "sites": [["Pb", "2a", 0, 0, 0], ["Pb", "2a", 0.001, 0, 0.5207], ["Zr", "2a", 0.4454, 0, 0.2727], ["Ti", "2a", 0.4693, 0, 0.7731], ["O", "2a", 0.3984, 0, 0.0136], ["O", "2a", 0.4001, 0, 0.5399], ["O", "4b", 0.1559, 0.2506, 0.7797], ["O", "4b", 0.1641, 0.2363, 0.2844]], "relaxed_in": "r²SCAN", "starting_structure": "a calculated one from the Materials Project", "slab": {"atoms": 100, "thickness_A": 20.8, "surface_cell": {"a": 7.98, "b": 8.32, "gamma": 90.3}}}, "values": {"mean_surface_energy_J_per_m2": null, "ionisation_energy_eV": null, "electron_affinity_eV": null}, "ground_state": {"method": "r²SCAN", "program": "dft", "energy_above_hull_meV_per_atom": 29, "magnetic_order": "none"}, "notes_on_the_results": {"notes": ["As cut, the slab has an electric field inside, from a polar cut or from charge that passes between its sides, and it wasn't relaxed. Another termination of this face needn't have one. Such a field tilts a slab's levels, and makes its energy depend on its thickness. So its figures are unreliable, and none is given as a value.", "The cut breaks 3.0 Pb–O (2.47 to 2.69 Å), 3.0 Ti–O (1.83 to 2.37 Å) and 3.0 Zr–O (2.01 Å) bonds per nm², besides 6.0 Pb–O (2.97 Å) contacts, for the two new faces together.", "The remaining notes are on the crystal's structure and ground state.", "The crystal's relaxation began in space group P1 with 10 atoms in the primitive cell, and ended within 0.03 Å of the higher symmetry of space group Cm.", "Another structure of this formula, one from the Materials Project in space group P4mm, lies 8 meV per atom below the crystal."], "on_the_method": {"known_error": "None applies, since it gives no value."}}, "run_times": {"this_property": ["The learned potential PET-OMat, first guess at the structure, which DFT may not use (10 atoms): 11 s on 4 vCPUs (AMD EPYC).", "The learned potential PET-OMat, screening and relaxations of candidate slabs, 6 runs (at most 128 atoms): from 50 s (1 face) to 5.4 min (12 faces) on 16 vCPUs, summing to 13 min.", "r²SCAN single point, 2 runs (30 atoms, cell with vacuum): 38 s (25 k-points) and 2.8 min (169 k-points) on 16 vCPUs (AMD EPYC).", "r²SCAN single point, 5 runs: from 16 s (10 atoms, 108 k-points) to 31 s (20 atoms, 54 k-points) on 4 vCPUs (AMD EPYC), summing to 1.8 min.", "r²SCAN single point, 29 runs: from 9 s (20 atoms, 63 k-points) to 8.4 min (100 atoms, 49 k-points, cell with vacuum) on 16 vCPUs, summing to 48 min.", "r²SCAN relaxation in a fixed cell, 4 runs (9 k-points, cell with vacuum): from 31 s (40 atoms, 8 steps) to 82 s (60 atoms, 9 steps) on 16 vCPUs (AMD EPYC), summing to 3.6 min.", "r²SCAN single point with band energies, 2 runs (60 atoms, 12 k-points, bands at 29 k-points, cell with vacuum): 87 to 88 s each on 16 vCPUs (AMD EPYC).", "r²SCAN single point with band energies, 2 runs (10 atoms, bands at 1 k-point): 12 s (50 k-points) and 13 s (60 k-points) on 4 vCPUs (AMD EPYC).", "HSE06 single point with band energies (10 atoms, 50 k-points, bands at 4 k-points): 19 s on 16 vCPUs (AMD EPYC).", "HSE06 single point, 2 runs (40 atoms, 6 k-points, cell with vacuum): 17 to 19 min each on 16 vCPUs (AMD EPYC).", "Together these used 29 vCPU-hours.", "These runs were for 11 cuts of its faces together."]}}